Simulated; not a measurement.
{"formula": "CaAl2O(BO3)2", "space_group": "R-3c", "property": "surface energy and band edges", "of": {"face": "(0 1 -1 5)", "terminations": ["O, with Ca at 0.48 Å, AlO at 0.73 Å and B at 1.13 Å beneath it as cut", "O, with AlO at 0.73 Å and B at 1.13 Å beneath it as cut"]}, "method": {"name": "r²SCAN on a slab", "program": "dft"}, "notes": ["The cut isn't flat, but goes round some atoms.", "The cut breaks 6.1 Ca–O (2.38 Å) and 4.9 Al–O (1.78 Å) bonds per nm², for the two new faces together.", "The slab's two sides differ, so its energy and stress are their means, and any pair of numbers is in the order of the terminations.", "The slab is bare and stoichiometric. A learned potential (PET-OMat) chose its cut.", "The remaining notes are on the crystal's structure and ground state.", "The gap in r²SCAN is typically 20 to 30% too narrow, by our tests."], "caution": "Some of these results are doubtful; see the notes after them.", "values": {"mean_surface_energy_J_per_m2": null, "ionisation_energy_eV": null, "electron_affinity_eV": null}, "structure": {"cell": {"a": 4.821, "c": 46.675}, "sites": [["Ca", "6b", 0, 0, 0], ["Al", "12c", 0, 0, 0.2141], ["B", "12c", 0, 0, 0.1343], ["O", "6a", 0, 0, 0.25], ["O", "36f", 0.0316, 0.4032, 0.0314]], "relaxed_in": "r²SCAN", "starting_structure": "a calculated one from the Materials Project", "slab": {"atoms": 120, "thickness_A": 19.1, "surface_cell": {"a": 4.82, "b": 17.21, "gamma": 81.9}}}, "ground_state": {"method": "r²SCAN", "program": "dft", "energy_above_hull_meV_per_atom": 20, "magnetic_order": "none"}, "notes_on_the_results": {"notes": ["As cut, the slab has an electric field inside, from a polar cut or from charge that passes between its sides, and it wasn't relaxed. Another termination of this face needn't have one. Such a field tilts a slab's levels, and makes its energy depend on its thickness. So its figures are unreliable, and none is given as a value."], "on_the_method": {"known_error": "None applies, since it gives no value."}}, "run_times": {"this_property": ["The learned potential PET-OMat, first guess at the structure, which DFT may not use (24 atoms): 9 s on 4 vCPUs (Intel Xeon).", "The learned potential PET-OMat, screening and relaxations of candidate slabs, 5 runs: from 1.8 min (at most 128 atoms, 1 face) to 15 min (at most 128 atoms, 14 faces) on 16 vCPUs, summing to 31 min.", "r²SCAN relaxation in a fixed cell, 4 runs (cell with vacuum): from 31 s (48 atoms, 8 k-points, 7 steps) to 75 s (144 atoms, 4 k-points, 9 steps) on 16 vCPUs (AMD EPYC), summing to 3.3 min.", "r²SCAN single point, 15 runs: from 12 s (48 atoms, 6 k-points, cell with vacuum) to 8.7 min (120 atoms, 48 k-points, cell with vacuum) on 16 vCPUs (AMD EPYC), summing to 32 min.", "r²SCAN single point, 3 runs (24 atoms): from 20 s (70 k-points) to 27 s (80 k-points) on 4 vCPUs (AMD EPYC), summing to 69 s.", "r²SCAN single point with band energies, 2 runs (cell with vacuum): 1.9 min (96 atoms, 15 k-points, bands at 29 k-points) and 2.2 min (144 atoms, 10 k-points, bands at 13 k-points) on 16 vCPUs (AMD EPYC).", "r²SCAN single point with band energies, 2 runs (24 atoms, bands at 1 k-point): 7 s (16 k-points) and 7 s (25 k-points) on 4 vCPUs (AMD EPYC).", "HSE06 single point (24 atoms, 16 k-points): 8 s on 16 vCPUs (AMD EPYC).", "HSE06 single point (96 atoms, 3 k-points, cell with vacuum): 13 min on 32 vCPUs (AMD EPYC).", "HSE06 single point (48 atoms, 6 k-points, cell with vacuum): 8.0 min on 16 vCPUs (AMD EPYC).", "Together these used 28 vCPU-hours.", "These runs were for 5 cuts of its faces together."]}}